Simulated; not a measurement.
{"formula": "GaGeTe", "space_group": "R-3m", "property": "point defect", "of": {"defect": "F on Te's site"}, "method": {"name": "HSE06 supercell at one k-point, with the atoms held where r²SCAN+rVV10 left them after a search in PBEsol, and corrected for its size", "program": "VASP 6.6.1, with our DFT code for the band gap and the permittivities, and pydefect 0.10.1 for the correction", "known_error": "Twenty donors' levels were 0.13 eV from measured ones on average, but the eight deeper than 0.1 eV were 0.3 off and the worst 1.2."}, "notes": ["Only the nearest neighbours are listed, so longer bonds may be left out.", "The remaining notes are on the crystal's structure and ground state.", "Without spin–orbit coupling, a narrow gap in r²SCAN+rVV10 of a compound of Sb, Te, Hg or Tl can be too wide as well as too narrow."], "caution": "Some of these results are doubtful; see the notes after them.", "values": {"host_band_gap_eV": 0.9, "stable_charges": [1, -1], "further_charges_may_be_stable": true, "transition_levels": [{"charges": "+1/-1", "above_valence_band_eV": 0.23, "below_conduction_band_eV": 0.67}]}, "structure": {"cell": {"a": 4.05, "c": 35.078}, "sites": [["Ga", "6c", 0, 0, 0.2472], ["Ge", "6c", 0, 0, 0.178], ["Te", "6c", 0, 0, 0.3835]], "relaxed_in": "r²SCAN+rVV10", "starting_structure": "a calculated one from the Materials Project"}, "ground_state": {"method": "r²SCAN+rVV10", "program": "our DFT code", "energy_above_hull_meV_per_atom": 0, "magnetic_order": "none"}, "notes_on_the_results": {"notes": ["Charges from +1 to −3 were calculated, in a supercell of 48 atoms whose images lie 10.7 Å apart. There, at one mean-value k-point, away from Γ, VASP relaxed 18 defect structures with PBEsol, and then, with r²SCAN+rVV10, the best at each charge that the defect held. A relaxation stops, often at its first step in the second functional, once it is predicted to gain under 4 meV more in the first or 8 meV in the second, and that gain is counted. One that runs out of steps may have up to 50 meV left. The size correction (after Kumagai and Oba) uses a static permittivity of 8.3 to 12.7 by axis, from our DFT code's perturbation theory with r²SCAN. That functional gives this crystal a direct gap of only 0.55 eV, so the permittivity is a rough one, from a coarse k-mesh that avoids the points of high symmetry.", "VASP then ran HSE06 on four of the defect's structures and on the perfect cell, with the atoms held. Those are the states that were stable in r²SCAN or might become so, and the hybrid hasn't tested any other charge. The valence-band top is the perfect cell's highest level, moved by r²SCAN's step from its k-point to the true top, and the gap of 0.9 eV is HSE06's by our DFT code. These values leave out spin–orbit coupling, which narrows the ground state's gap by 0.07 eV.", "As the Fermi level rises through the gap, the defect's charge goes from +1 to −1. (+1/−1) lies 0.23 eV above the valence-band top and 0.67 eV below the conduction-band bottom. It takes more than one electron at once, but there the charge 0 lies 0.05 eV higher, so near that a negative U isn't shown.", "Counting from the valence-band top, the study from r²SCAN+rVV10's energies, in the same gap, has (+1/−1) at 0.11 eV.", "At a charge of +1, it has 3 Ga at 2.21 to 2.34 Å, where Te had 3 Ga at 2.66 Å, and lies 1.0 Å off the site. At a charge of −1, it has 2 Ga at 1.92 to 2.11 Å, where Te had 3 Ga at 2.66 Å (of which 1 Ga is now 3.07 Å away), and lies 1.1 Å off the site, and one Ga atom has moved 0.9 Å towards the defect's site."]}, "run_times": {"this_property": ["Our DFT code, r²SCAN single point, 2 runs (6 atoms): 6 s (64 k-points) and 7 s (338 k-points) on 4 vCPUs (AMD EPYC).", "Our DFT code, r²SCAN single point with band energies, 3 runs (6 atoms): from 7 s (98 k-points, bands at 4 k-points) to 13 s (169 k-points, bands at 88 k-points) on 4 vCPUs (AMD EPYC), summing to 29 s.", "Our DFT code, HSE06 single point with band energies (6 atoms, 100 k-points, bands at 2 k-points): 15 min on 16 vCPUs (AMD EPYC).", "Our DFT code, r²SCAN DFPT permittivity and Born charges with their ground state (6 atoms, 64 k-points): 5.6 min on 4 vCPUs (AMD EPYC).", "Our DFT code, r²SCAN DFPT Γ-point phonons with their ground state (6 atoms, 64 k-points): 9.0 min on 4 vCPUs (AMD EPYC).", "pydefect, finite-size charge corrections, 22 runs: 2 to 3 s each on 4 vCPUs (AMD EPYC), summing to 49 s.", "Its runs, timed or not, include those on the perfect crystal, and the semilocal search for the defect's structures."]}}